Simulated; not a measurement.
{"formula": "Sc3Si5", "space_group": "Fdd2", "property": "surface energy and work function", "of": {"face": "(0 1 0)", "terminations": ["ScSi, with Si at 1.07 Å beneath it as cut", "Si, with ScSi at 0.26 Å beneath it as cut"]}, "method": {"name": "r²SCAN on a slab", "program": "dft", "known_error": "In our r²SCAN tests, work functions were 0.2 eV too low on average and up to 0.7 (37 faces of 16 crystals), and five elements' mean surface energies within 21% of measurement; compounds' are untested."}, "notes": ["The surface stress is rough: in our test on one face of a metal, it went from 0.8 to 1.9 N/m with the mesh and the thickness.", "The cut breaks 29.4 Sc–Si (2.73 to 3.19 Å), 5.9 Sc–Sc (3.61 to 3.65 Å) and 2.9 Si–Si (2.38 Å) bonds per nm², for the two new faces together.", "The slab's two sides differ, so its energy and stress are their means, and any pair of numbers is in the order of the terminations.", "The slab is bare and stoichiometric. A learned potential (PET-OMat) chose its cut and starting positions, from which r²SCAN relaxed it, with its middle held. A reconstruction may have been missed, and no other thickness was tried."], "structure": {"cell": {"a": 5.33, "b": 15.997, "c": 12.754}, "sites": [["Sc", "8a", 0, 0, 0], ["Sc", "16b", 0.0137, 0.1691, 0.5058], ["Si", "8a", 0, 0, 0.448], ["Si", "16b", 0.0001, 0.1644, 0.0871], ["Si", "16b", 0.055, 0.183, 0.9036]], "relaxed_in": "r²SCAN", "starting_structure": "a calculated one from the Alexandria database", "slab": {"atoms": 32, "thickness_A": 16.0, "surface_cell": {"a": 5.33, "b": 6.91, "gamma": 112.7}}}, "values": {"mean_surface_energy_J_per_m2": 1.25, "work_function_eV": [3.86, 4.14], "mean_tensile_surface_stress_averaged_over_directions_N_per_m": 0.9, "outer_atoms_move_out_from_slab_middle_A": [{"Sc": -0.2, "Si": 0.1}, {"Si": -0.08}]}, "ground_state": {"method": "r²SCAN", "program": "dft", "energy_above_hull_meV_per_atom": 31, "magnetic_order": "none"}, "notes_on_the_results": {"notes": ["Another cut of this face gives 1.24 J/m²."]}, "run_times": {"this_property": ["The learned potential PET-OMat, first guess at the structure, which DFT may not use (16 atoms): 12 s on 4 vCPUs (AMD EPYC).", "The learned potential PET-OMat, screening and relaxations of candidate slabs, 3 runs (at most 112 atoms): from 52 s (1 face) to 3.6 min (16 faces) on 16 vCPUs (Intel Xeon), summing to 5.6 min.", "r²SCAN relaxation in a fixed cell, 6 runs (cell with vacuum): from 58 s (32 atoms, 42 k-points, 5 steps) to 5.6 min (80 atoms, 18 k-points, 12 steps) on 16 vCPUs (AMD EPYC), summing to 16 min.", "r²SCAN single point, 10 runs: from 39 s (16 atoms, 864 k-points) to 2.9 min (80 atoms, 32 k-points, cell with vacuum) on 16 vCPUs (AMD EPYC), summing to 15 min.", "Together these used 9.7 vCPU-hours.", "These runs were for 6 cuts of its faces together."]}}